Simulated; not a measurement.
{"formula": "Sb4O5F2", "space_group": "P2_1/c", "property": "electronic permittivity and Born charges", "method": {"name": "HSE06 perturbation theory, with the ions held, on the structure from r²SCAN+rVV10", "program": "dft", "known_error": "In our tests of HSE06 on 19 crystals without moments, the electronic permittivity was typically 2% from the measured one, and at worst 35% too low."}, "notes": ["The indices and the reflectance, at normal incidence, hold well below the gap and above the vibrations, and the polarisability is by Clausius and Mossotti's relation. A single permittivity is a mean over directions, and the single index and the reflectance follow from the mean electronic permittivity. The principal indices are listed lowest first, and the birefringence is their spread.", "Tensors have x along a and y in the plane of a and b, and a Born tensor is that of the atom at its site's listed position, with a row for each direction of the field. An element's sites are numbered in the structure's order.", "The values leave out spin–orbit coupling.", "The remaining notes are on the crystal's structure and ground state.", "The gap in r²SCAN+rVV10 is typically 20 to 30% too narrow, by our tests."], "caution": "Some of these results are doubtful; see the notes after them.", "values": {"electronic_permittivity": 3.84, "refractive_index": 1.96, "principal_refractive_indices": [1.906, 1.921, 2.052], "birefringence": 0.146, "reflectance_below_the_gap": 0.105, "electronic_polarisability_Å3_per_formula_unit": 22.5, "electronic_permittivity_tensor": [[3.78, 0, 0.2], [0, 3.63, 0], [0.2, 0, 4.12]], "born_charges_e": [{"site": "Sb1", "mean": 3.74, "tensor": [[2.74, -0.16, -0.05], [-0.18, 3.68, 0.31], [0.02, 0.22, 4.8]]}, {"site": "Sb2", "mean": 3.58, "tensor": [[3.78, -0.58, 0.05], [-0.65, 3.4, 0.31], [0.08, 0.18, 3.56]]}, {"site": "O1", "mean": -2.23, "tensor": [[-1.69, -1.03, -0.54], [-1.92, -3.25, -1.26], [-1.07, -1.18, -1.75]]}, {"site": "O2", "mean": -2.29, "tensor": [[-1.96, -0.35, 0.51], [-1.0, -1.67, -0.65], [0.56, -0.9, -3.25]]}, {"site": "O3", "mean": -2.42, "tensor": [[-2.16, 0.89, 0], [1.01, -2.14, 1.0], [-0.09, 1.55, -2.95]]}, {"site": "F", "mean": -1.5, "tensor": [[-1.56, -0.76, -0.24], [-0.35, -1.64, -0.15], [-0.04, -0.2, -1.29]]}]}, "structure": {"cell": {"a": 5.739, "b": 5.067, "c": 13.383, "beta": 95.21}, "sites": [["Sb", "4e", 0.1976, 0.2244, 0.5555], ["Sb", "4e", 0.2431, 0.5843, 0.7981], ["O", "2a", 0, 0, 0], ["O", "4e", 0.0706, 0.0157, 0.4164], ["O", "4e", 0.0987, 0.1795, 0.2051], ["F", "4e", 0.457, 0.212, 0.3616]], "relaxed_in": "r²SCAN+rVV10", "starting_structure": "a calculated one from the Materials Project"}, "ground_state": {"method": "r²SCAN+rVV10", "program": "dft", "energy_above_hull_meV_per_atom": 45, "magnetic_order": "none"}, "notes_on_the_results": {"notes": ["Light that passes straight through the layers has indices of 1.906 and 2.017, which differ by 0.111.", "The structure's stability wasn't tested in HSE06. In r²SCAN+rVV10 a vibration at Γ is imaginary, at 93i cm⁻¹.", "The remaining notes are on the crystal's structure and ground state.", "Another structure of this formula, one from the Materials Project in space group Pnma, whose strongest bonds, judged by their lengths, form chains, lies 16 meV per atom below the crystal."]}, "run_times": {"this_property": ["HSE06 single point (22 atoms, 9 k-points): 13 s on 16 vCPUs (Intel Xeon).", "HSE06 DFPT permittivity and Born charges with their ground state (22 atoms, 9 k-points, further k-points of its own for the field's response): 94 s on 16 vCPUs (Intel Xeon).", "Together these used 29 vCPU-minutes."]}}